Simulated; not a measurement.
{"formula": "CsRb2KI4", "space_group": "P2/m", "property": "refractive index and optical absorption", "method": {"name": "r²SCAN+rVV10 by independent particles, moved to HSE06's gap, without excitons, local fields, phonons or spin–orbit coupling", "program": "dft", "known_error": "In our tests on 54 crystals with direct gaps over 1.2 eV, it missed the refractive index measured below the gap by 3% on average, while Abbe numbers were about a quarter too high, and absorption near the edge was often only half the measured."}, "notes": ["The onsets rest on HSE06's gap, which is too narrow in such halides, and leave out excitons, which lower a real edge and so take back part of that error. In our tests on five, that gap lay from 1.5 eV under the measured edge of absorption to 0.3 above it.", "The remaining notes are on the crystal's structure and ground state.", "The gap of a halide in r²SCAN+rVV10 is typically 25 to 35% too narrow, by our tests.", "With spin–orbit coupling a gap in r²SCAN+rVV10 is usually too narrow, so it needn't be nearer the real one than the gap without."], "caution": "Some of these results are doubtful; see the notes after them.", "values": {"refractive_index_at_long_wavelengths": 1.7, "electronic_permittivity": 2.9, "refractive_index_at_589_nm": 1.74, "birefringence_at_long_wavelengths": 0.002, "birefringence_at_589_nm": 0.002, "abbe_number": 27, "onset_of_direct_absorption_at_1_per_μm_eV": 4.91, "onset_above_band_gap_eV": 0.02, "onset_of_direct_absorption_at_10_per_μm_eV": 5.66, "direct_absorption_at_589_nm_per_μm": 0, "efficiency_of_an_ideal_solar_cell_0.5_μm_thick_by_direct_absorption_percent": 0.0}, "structure": {"cell": {"a": 8.972, "b": 5.179, "c": 9.011, "beta": 109.37}, "sites": [["Cs", "1a", 0, 0, 0], ["Rb", "1e", 0.5, 0.5, 0], ["Rb", "1g", 0.5, 0, 0.5], ["K", "1f", 0, 0.5, 0.5], ["I", "2m", 0.2472, 0, 0.7375], ["I", "2n", 0.256, 0.5, 0.2644]], "relaxed_in": "r²SCAN+rVV10", "starting_structure": "a calculated one from the Alexandria database"}, "ground_state": {"method": "r²SCAN+rVV10", "program": "dft", "energy_above_hull_meV_per_atom": 21, "magnetic_order": "none"}, "notes_on_the_results": {"notes": ["Every transition is moved up by 0.50 eV, which makes the least direct gap 4.89 eV, as in HSE06. That is also its band gap.", "The transition across r²SCAN+rVV10's least direct gap, at Γ, is allowed: its Kane energy 2|p|²/m is 7.00 eV, as a mean over polarisations. That is summed over the 3 transitions within about 0.03 eV of the lowest.", "The polarisations' onsets lie close together: their spread, from where one reaches 1 per μm to where all do, is 0.01 eV.", "Up to 12 eV, the mean ε₂, smoothed by 0.1 eV, has peaks of 4.8 at 7.0 eV and 5.2 at 8.8 eV.", "Spin–orbit coupling, which is left out, narrows the least direct gap by 0.34 eV, and may move the onsets by as much."]}, "run_times": {"this_property": ["HSE06 single point with band energies (8 atoms, 18 k-points, bands at 6 k-points): 23 s on 16 vCPUs (Intel Xeon).", "r²SCAN+rVV10 single point with independent-particle optics (8 atoms, 48 k-points, 117 bands, k·p interpolation between the k-points): 48 s on 4 vCPUs (Intel Xeon).", "r²SCAN+rVV10 single point with independent-particle optics (8 atoms, 48 k-points, 1 k-point for the optics, 29 empty bands): 51 s on 4 vCPUs (Intel Xeon).", "Together these used 13 vCPU-minutes."]}}